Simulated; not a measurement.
{"formula": "GdCoGe", "space_group": "Pnma", "property": "orbital make-up of the electronic states", "method": {"name": "r²SCAN, with Löwdin's projections of the states", "program": "our DFT code", "known_error": "In our tests on 61 crystals, our DFT code and VASP agreed within 0.05 eV on a centre and 1 point on a share nine times in ten, but another choice of orbitals often changes a share by 10 to 60% of itself, and typically moves a centre by 0.1 eV, or by 0.3 for an early metal's d and 0.7 for a metal's p."}, "notes": ["Our DFT code projects the states on free atoms' orbitals, made orthogonal by Löwdin's method, and our own script averages over energy, so counts and shares are approximate.", "A shell's centre is the mean energy of the middle 80% of its filled states, over all its element's atoms, and its marks are the means around their 10% and 90% points. Its count includes its share of the bonds, so a formally empty shell has one too.", "r²SCAN puts Gd's filled 4f states about 3 eV too high, and its empty ones too low.", "Energies are from the Fermi level, and states are counted down to −12 eV, or −17 for Gd 5d, Ge 4s and Ge 4p. A shell may have gaps between its marks, so its centre is a mean and needn't be a level. Weight in a distant band can pull a mark far out, and the centre too.", "Densities of states are of both spins, and are converged to about 5%, except beside narrow peaks and in dips. Those at the Fermi level are averaged over about 0.1 eV, so beside a steep edge they take in its tail.", "The rest of the states lies in shells that aren't named, such as most elements' outer s, or in no orbital, as between the atoms. Most metals' empty p shells aren't projected on, so their neighbours' counts and shares take in part of that weight.", "The d shell of Gd is wide enough to take in part of the neighbours' states, so its weight in the filled states and at the Fermi level can be too high.", "These states are calculated without spin–orbit coupling, which would split Gd 4f.", "The remaining notes are on the crystal's structure and ground state.", "r²SCAN puts the magnetic metals Cr, Fe and Co too low in energy beside many of their compounds, so one that has been made can seem unstable, most of all where that element is among its competing phases.", "r²SCAN can give a metal moments that are too large, or that the real one lacks, and can choose the wrong order."], "caution": "The crystal's structure or ground state is in some doubt; see the notes after the results.", "values": {"filled_shells": {"Gd 5d": {"electrons_per_atom": 2.3, "centre_eV": -2.47, "lower_mark_eV": -7.3, "upper_mark_eV": -0.5}, "Gd 4f": {"electrons_per_atom": 7.0, "centre_eV": -4.94, "lower_mark_eV": -5.0, "upper_mark_eV": -4.9}, "Co 3d": {"electrons_per_atom": 7.8, "centre_eV": -2.07, "lower_mark_eV": -3.5, "upper_mark_eV": -0.7}, "Ge 4s": {"electrons_per_atom": 1.4, "centre_eV": -8.95, "lower_mark_eV": -9.7, "upper_mark_eV": -6.0}, "Ge 4p": {"electrons_per_atom": 3.1, "centre_eV": -2.81, "lower_mark_eV": -4.7, "upper_mark_eV": -0.8}}, "states_at_the_fermi_level_per_eV_per_atom": 0.48, "mean_states_per_eV_per_atom_in_ranges_from_the_fermi_level": {"−1.5 to 0 eV": 0.96, "−0.3 to 0 eV": 0.57, "0 to 0.3 eV": 0.44, "0 to 1.5 eV": 0.57}, "shares_at_the_fermi_level_percent": {"Co 3d": 52, "Gd 5d": 23, "Ge 4p": 16, "Gd 4f": 2, "Ge 4s": 1, "the rest": 6}, "states_at_the_fermi_level_per_eV_per_atom_of_its_element": {"Gd 5d": 0.33, "Gd 4f": 0.023, "Co 3d": 0.74, "Ge 4s": 0.018, "Ge 4p": 0.23}}, "structure": {"cell": {"a": 7.084, "b": 4.301, "c": 7.192}, "sites": [["Gd", "4c", 0.018, 0.25, 0.1995], ["Co", "4c", 0.3455, 0.25, 0.9373], ["Ge", "4c", 0.2019, 0.25, 0.6016]], "relaxed_in": "r²SCAN", "starting_structure": "a calculated one from the Open Quantum Materials Database"}, "ground_state": {"method": "r²SCAN", "program": "our DFT code", "energy_above_hull_meV_per_atom": 37, "magnetic_order": "antiferromagnetic"}, "notes_on_the_results": {"notes": ["Within 1.5 eV of the Fermi level the density of states, per eV and atom and averaged over about 0.1 eV, is highest (1.29) at −1.25 eV. Within 1.5 eV of the Fermi level it is lowest (0.36) at +1.20 eV.", "The remaining notes are on the crystal's structure and ground state.", "Another structure of this formula, one built by analogy with a form of CeCoGe, in space group P4/nmm, lies 20 meV per atom below the crystal.", "In its magnetic order, a distortion strains the crystal by up to 0.4% and shifts atoms by up to 0.01 Å, which is averaged out in the structure that is given."]}, "run_times": {"this_property": ["Our DFT code, r²SCAN single point with density of states (24 atoms, 5×5×5 k-mesh, 810-point k-mesh for the density of states, spin-polarised): 4.9 min on 16 vCPUs (AMD EPYC)."]}}